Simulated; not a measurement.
{"formula": "Sc3AlO", "space_group": "Pm-3m", "property": "electric field gradients and quadrupole couplings", "method": {"name": "r²SCAN", "program": "dft", "known_error": "In our tests on 74 crystals, 83 quadrupole couplings of various elements lay typically 10% from the measured ones, and within 25% four times in five, though small ones can be far off."}, "notes": ["The gradients are for atoms at rest. Vzz is the tensor's principal value of largest size. A coupling is the size of eQVzz/h, for the isotope's tabulated quadrupole moment Q (Stone, IAEA, INDC(NDS)-0833, 2021)."], "structure": {"cell": {"a": 4.371}, "sites": [["Sc", "3c", 0, 0.5, 0.5], ["Al", "1a", 0, 0, 0], ["O", "1b", 0.5, 0.5, 0.5]], "relaxed_in": "r²SCAN", "starting_structure": "a calculated one, made by putting other elements into a structure from the Materials Project or the Crystallography Open Database and relaxing it with the learned potential PET-OMat"}, "values": {"sites": {"Sc": {"Vzz_1e21_V_per_m2": -2.26, "asymmetry": 0.0, "Vzz_axis": "along ⟨100⟩ (towards a neighbouring O)", "isotope": "45Sc", "quadrupole_coupling_size_MHz": 12.0, "highest_NQR_line_MHz": 2.58}, "Al": {"Vzz_1e21_V_per_m2": 0.0}, "O": {"Vzz_1e21_V_per_m2": 0.0}}}, "ground_state": {"method": "r²SCAN", "program": "dft", "energy_above_hull_meV_per_atom": 0, "magnetic_order": "none"}, "notes_on_the_results": {"notes": ["Among the atoms of Sc, Vzz lies along 3 different directions."]}, "run_times": {"this_property": ["r²SCAN single point with electric field gradients, 2 runs (5 atoms): 6 s (2,916 k-points) and 8 s (4,394 k-points) on 4 vCPUs (AMD EPYC)."]}}